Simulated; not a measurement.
{"formula": "Mg2NiRuSb2", "space_group": "Ibam", "property": "Bader charges", "method": {"name": "r²SCAN, with Bader's analysis of the density", "program": "our DFT code", "known_error": "In our tests on over 100 crystals, our DFT code's and VASP's mean charges of an element differed by 0.01 e in the median, and by about 0.3 e at most, in perchlorates, where our DFT code's match a calculation with all the electrons."}, "notes": ["A Bader charge is not an oxidation state: in a salt it's usually smaller, and in an alloy it also counts how the atoms share the space.", "Our own script averages the atoms' charges, and gives any maximum of the density on a bond between two like atoms of a non-metal or metalloid to those atoms.", "Electrons between the atoms, as in an electride, count as an atom's unless the density has a maximum there.", "The values leave out spin–orbit coupling."], "structure": {"cell": {"a": 5.932, "b": 12.446, "c": 6.138}, "sites": [["Mg", "8j", 0.2502, 0.1399, 0], ["Ni", "4a", 0, 0, 0.25], ["Ru", "4b", 0.5, 0, 0.25], ["Sb", "8j", 0.2437, 0.874, 0]], "relaxed_in": "r²SCAN", "starting_structure": "a calculated one from the Alexandria database"}, "values": {"mean_charges_e": {"Mg": 1.59, "Ni": -0.52, "Ru": -1.05, "Sb": -0.81}, "mean_basin_volumes_Å3": {"Mg": 6.3, "Ni": 15.6, "Ru": 21.3, "Sb": 31.9}}, "ground_state": {"method": "r²SCAN", "program": "our DFT code", "energy_above_hull_meV_per_atom": 53, "magnetic_order": "none"}, "run_times": {"this_property": ["Our DFT code, r²SCAN single point with Bader charges (12 atoms, 432 k-points): 23 s on 16 vCPUs (Intel Xeon)."]}}